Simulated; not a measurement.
{"formula": "CaC2", "space_group": "R-3m", "property": "Bader charges", "method": {"name": "r²SCAN, with Bader's analysis of the density", "program": "our DFT code", "known_error": "In our tests on over 100 crystals, our DFT code's and VASP's mean charges of an element differed by 0.01 e in the median, and by about 0.3 e at most, in perchlorates, where our DFT code's match a calculation with all the electrons."}, "notes": ["A Bader charge is not an oxidation state: in a salt it's usually smaller, and in an alloy it also counts how the atoms share the space.", "Our own script averages the atoms' charges, and gives any maximum of the density on a bond between two like atoms of a non-metal or metalloid to those atoms.", "The remaining notes are on the crystal's structure and ground state.", "The gap in r²SCAN is typically 20 to 30% too narrow, by our tests."], "values": {"mean_charges_e": {"Ca": 1.57, "C": -0.79}, "mean_basin_volumes_Å3": {"Ca": 13.3, "C": 18.7}}, "structure": {"cell": {"a": 3.862, "c": 11.784}, "sites": [["Ca", "3a", 0, 0, 0], ["C", "6c", 0, 0, 0.4471]], "relaxed_in": "r²SCAN", "starting_structure": "a calculated one from the Materials Project"}, "ground_state": {"method": "r²SCAN", "program": "our DFT code", "energy_above_hull_meV_per_atom": 142, "magnetic_order": "none"}, "notes_on_the_results": {"notes": ["The remaining notes are on the crystal's structure and ground state.", "Another structure of this formula, one from the Materials Project in space group C2/c, lies 52 meV per atom below the crystal."]}, "run_times": {"this_property": ["Our DFT code, r²SCAN single point with Bader charges (3 atoms, 800 k-points): 7 s on 4 vCPUs (Intel Xeon)."]}}